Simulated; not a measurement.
{"formula": "Ba3Nb2O8", "space_group": "R-3m", "property": "effective masses", "method": {"name": "r²SCAN without spin–orbit coupling or phonons, as the bare bands' conductivity masses, averaged over each edge's carriers at 300 K", "program": "The DFT code and BoltzTraP2 26.3.1"}, "notes": ["A carrier's mass is the harmonic mean over directions.", "The distance to the next band is the least at one k-point, among the states within 0.1 eV of the edge.", "Coordinates of k are in the reciprocal axes of the conventional cell.", "The remaining notes are on the crystal's structure and ground state.", "In a wide-gap oxide of Ti, V, Nb, Ta, Mo or W, the gap in r²SCAN is typically 0 to 15% below the measured edge of absorption, by our tests."], "caution": "Some of these results are doubtful; see the notes after them.", "structure": {"cell": {"a": 6.062, "c": 21.362}, "sites": [["Ba", "3a", 0, 0, 0], ["Ba", "6c", 0, 0, 0.1993], ["Nb", "6c", 0, 0, 0.4056], ["O", "6c", 0, 0, 0.3196], ["O", "18h", 0.1663, 0.8337, 0.5655]], "relaxed_in": "r²SCAN", "starting_structure": "a measured one from the Crystallography Open Database"}, "values": {"electron_mass_mₑ": 0.55, "electron_masses_by_direction_mₑ": {"in the ab plane": 0.48, "along c": 0.75}, "electron_density_of_states_mass_mₑ": 0.53, "effective_density_of_conduction_states_at_300_K_per_cm3": 9.8e+18, "conduction_bottom_at": "Γ", "distance_to_the_next_conduction_band_eV": 0.09, "hole_mass_mₑ": 3.2, "hole_masses_by_direction_mₑ": {"in the ab plane": 3.4, "along c": 2.9}, "hole_density_of_states_mass_mₑ": 8.0, "effective_density_of_valence_states_at_300_K_per_cm3": 5.7e+20, "valence_top_at": "zone-boundary point k = (0, 0.5, 1)", "distance_to_the_next_valence_band_eV": 0.0}, "ground_state": {"method": "r²SCAN", "program": "dft", "energy_above_hull_meV_per_atom": 24, "magnetic_order": "none"}, "notes_on_the_results": {"on_the_method": {"known_error": "We have no test on bands as narrow as its holes', whose masses depend strongly on the functional, and whose real carriers often hop as small polarons, while in our tests the electrons' masses of 12 semiconductors were 8% off HSE06's."}}, "run_times": {"this_property": ["r²SCAN single point with band energies, 2 runs (13 atoms, 50 k-points): 6 s (bands at 16 k-points) and 14 s (bands at 32 k-points) on 4 vCPUs.", "r²SCAN single point with band energies, 4 runs (13 atoms, 50 k-points): from 13 s (bands at 320 k-points) to 20 s (bands at 216 k-points) on 16 vCPUs (AMD EPYC), summing to 67 s.", "BoltzTraP2, band interpolation and Boltzmann transport (13 atoms, 10 bands, 480 irreducible k-points): 16 s on 4 vCPUs (AMD EPYC).", "Together these used 20 vCPU-minutes."]}}